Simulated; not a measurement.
{"formula": "Sc2AsP", "space_group": "P4/mmm", "property": "relaxed structure and formation energy", "method": {"name": "r²SCAN", "program": "dft", "known_error": "On compounds other than oxides and halides in our tests, it missed measured formation enthalpies by 0.06 eV per atom and volumes by 1.6% on average. Its competing phases and elements may have used any of our builds. Put on one zero, their energies agreed within 0.13 meV per atom in nine of ten, but about one magnetic run in fifty ended in another state."}, "notes": ["A learned potential took the relaxation's first steps, and DFT finished it. No distortion of lower symmetry was looked for, except any that an order of spins or orbitals brings, so the crystal may be unstable against one.", "The hull is built from a list of measured and predicted phases of these elements, in the same method. Most of those were relaxed by a learned potential and then loosely by DFT, which in a few left the potential's cell as it was.", "In our tests the cohesive energies of 22 transition metals missed by 0.4 eV per atom on average, and a compound carries its elements' errors in proportion.", "The states at the Fermi level are averaged over about 0.1 eV.", "A label such as Sc1 counts that element's sites, in the structure's order.", "The formation energy is relative to hcp Sc (ferromagnetic in r²SCAN, unlike the real metal; the moments lower that metal by about 40 meV per Sc atom), black As (not its usual form) and black P (measured enthalpies usually start from red P or else from white P, which lies higher)."], "caution": "Some of these results are doubtful; see the notes after them.", "structure": {"cell": {"a": 3.817, "c": 5.398}, "sites": [["Sc", "1a", 0, 0, 0], ["Sc", "1d", 0.5, 0.5, 0.5], ["As", "1b", 0, 0, 0.5], ["P", "1c", 0.5, 0.5, 0]], "relaxed_in": "r²SCAN", "before_relaxation": {"source": "a calculated one from the Alexandria database", "space_group": "P4/mmm", "cell": {"a": 3.817, "c": 5.401}, "sites": [["Sc", "1a", 0, 0, 0], ["Sc", "1d", 0.5, 0.5, 0.5], ["As", "1b", 0, 0, 0.5], ["P", "1c", 0.5, 0.5, 0]]}}, "values": {"formation_energy_eV_per_atom": -1.632, "energy_above_hull_meV_per_atom": 11, "cohesive_energy_eV_per_atom": 5.21, "band_gap_eV": 0.0, "states_at_fermi_level_per_eV_per_atom": 0.11, "unenhanced_sommerfeld_coefficient_mJ_per_K2_per_mol_of_atoms": 0.26, "density_g_per_cm3": 4.13, "volume_Å3_per_atom": 19.66, "magnetic_order": "none", "dimensions_of_bonding": 3, "is_polar": false, "nearest_neighbours_Å": {"Sc–As": 2.7, "Sc–P": 2.7}, "neighbours": {"Sc1": "2 As at 2.70 Å and 4 P at 2.70 Å [ScAs₂P₄ octahedron]", "Sc2": "2 P at 2.70 Å and 4 As at 2.70 Å [ScP₂As₄ octahedron]", "As": "6 Sc at 2.70 Å", "P": "6 Sc at 2.70 Å"}, "shortest_distances_of_other_pairs_Å": {"Sc–Sc": 3.82}, "lowest_mixture_of_other_formulas": [{"formula": "ScAs", "space_group": "Fm-3m", "share_of_atoms": 0.5, "formation_energy_eV_per_atom": -1.593, "structure_is_from": "the Materials Project"}, {"formula": "ScP", "space_group": "Fm-3m", "share_of_atoms": 0.5, "formation_energy_eV_per_atom": -1.693, "structure_is_from": "the Materials Project"}], "energy_above_that_mixture_meV_per_atom": 11}, "notes_on_the_results": {"notes": ["Through its 2 As and 4 P, Sc1 shares edges with 12 Sc, and corners with 6 Sc (Sc–As/P–Sc 180°). Through its 4 As and 2 P, Sc2 shares edges with 12 Sc, and corners with 6 Sc (Sc–P/As–Sc 180°).", "Another structure of this formula, one from Alexandria in space group R-3m, lies 7 meV per atom below the crystal. That structure has a formation energy of −1.640 eV per atom and 19.6 Å³ per atom, and is listed with 4 atoms in its primitive cell. On its own mesh of k-points, that structure's gap is zero in r²SCAN.", "No lower state came from starting with parallel spins.", "Its electrons could fill whole bands, but these overlap the next by at least 1.16 eV."]}, "run_times": {"relaxation_and_ground_state": ["The learned potential PET-MAD, first guess at the structure, which DFT may not use (4 atoms): 11 s on 4 vCPUs (AMD EPYC).", "r²SCAN single point, 4 runs (4 atoms): from 6 s (108 k-points, spin-polarised) to 9 s (392 k-points, spin-polarised, light settings) on 4 vCPUs (AMD EPYC), summing to 29 s.", "r²SCAN relaxation (4 atoms, 490 k-points, 4 steps): 11 s on 4 vCPUs (AMD EPYC).", "r²SCAN relaxation (4 atoms, 2,592 k-points, 4 steps): 8 s on 16 vCPUs (AMD EPYC).", "r²SCAN single point with band energies (4 atoms, 500 k-points, bands at 258 k-points): 9 s on 4 vCPUs (AMD EPYC).", "Together these used 6.1 vCPU-minutes."]}}